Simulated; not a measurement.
{"formula": "CaMgSi2O6", "space_group": "C2/c", "property": "point defect", "of": {"defect": "N on O's site", "site": ["O", "8f", 0.1547, 0.4882, 0.4315]}, "method": {"name": "DD-RSH-CAM supercell at one k-point, with the atoms held where r²SCAN left them after a search in PBEsol, and corrected for its size", "program": "VASP 6.6.1, with our DFT code for the band gap and the permittivities, and pydefect 0.10.1 for the correction", "known_error": "Four deep acceptors' levels were 0.4 to 1.2 eV deeper than measured."}, "notes": ["Each charge's spin was chosen at a k-point that splits degenerate levels, and in PBEsol unless another came close there, so a higher one may be the true one. Only the nearest neighbours are listed, so longer bonds may be left out.", "In our tests on nine oxides of Zn, Cd or main-group metals, DD-RSH-CAM's gap was always wider than the measured one, by 0.7 eV on average. So this gap may be too wide, and levels may lie nearer one edge or both than is given.", "The remaining notes are on the crystal's structure and ground state.", "The gap in r²SCAN is typically 20 to 30% too narrow, by our tests."], "caution": "Some of these results are doubtful; see the notes after them.", "values": {"host_band_gap_eV": 9.04, "stable_charges": [1, 0, -1], "transition_levels": [{"charges": "+1/0", "above_valence_band_eV": 3.23, "below_conduction_band_eV": 5.82}, {"charges": "0/-1", "above_valence_band_eV": 4.85, "below_conduction_band_eV": 4.19}]}, "structure": {"cell": {"a": 10.012, "b": 9.699, "c": 5.505, "beta": 110.84}, "sites": [["Ca", "4e", 0, 0.107, 0.25], ["Mg", "4e", 0, 0.7601, 0.25], ["Si", "8f", 0.1996, 0.417, 0.1987], ["O", "8f", 0.1143, 0.2751, 0.1114], ["O", "8f", 0.1272, 0.096, 0.6861], ["O", "8f", 0.1547, 0.4882, 0.4315]], "relaxed_in": "r²SCAN", "starting_structure": "a calculated one from the Materials Project"}, "ground_state": {"method": "r²SCAN", "program": "our DFT code", "energy_above_hull_meV_per_atom": 80, "magnetic_order": "none"}, "notes_on_the_results": {"notes": ["Charges from +1 to −1 were calculated, in a supercell of 60 atoms whose images lie 9.6 Å apart. There, at one mean-value k-point, away from Γ, VASP relaxed 13 defect structures with PBEsol, and then, with r²SCAN, the best at each charge that the defect held. A relaxation stops, often at its first step in the second functional, once it is predicted to gain under 4 meV more in the first or 8 meV in the second, and that gain is counted. One that runs out of steps may have up to 50 meV left. The size correction (after Kumagai and Oba) uses a static permittivity of 6.0 to 7.0 by axis. Of three sites it is on the one that is lowest at a charge of −1, by 1.03 and 1.33 eV in PBEsol. Its other charges were started only there, and on another site its levels may differ.", "VASP then ran DD-RSH-CAM on three of the defect's structures and on the perfect cell, with the atoms held. Those are the states that were stable in r²SCAN or might become so, and the hybrid hasn't tested any other charge. The valence-band top is the perfect cell's highest level, moved by r²SCAN's step from its k-point to the true top, and the gap of 9.0 eV is DD-RSH-CAM's by our DFT code. DD-RSH-CAM's share of exact exchange falls from 100% at short range to 38% at long range, which is the inverse of the crystal's electronic permittivity, and is half way between at 0.3 Å.", "As the Fermi level rises through the gap, the defect's charge goes from +1 to 0, then −1. (+1/0) lies 3.23 eV above the valence-band top and 5.82 eV below the conduction-band bottom. (0/−1) lies 4.85 eV above the valence-band top and 4.19 eV below the conduction-band bottom.", "Counting from the valence-band top, the study from r²SCAN's energies, in HSE06's gap of 6.5 eV, has (+1/0) at 1.38 eV; (0/−1) at 2.86 eV. That puts (+1/0) 5.12 eV and (0/−1) 3.65 eV below HSE06's conduction-band bottom.", "At a charge of −1, it has 2 Si at 1.68 Å and 1 Mg at 2.21 Å, where O had 2 Si at 1.65 Å, and lies 0.6 Å off the site. At a charge of 0, with one unpaired electron and 84% of the atoms' spin on one N, it has 2 Si at 1.75 to 1.78 Å and 1 Mg at 2.42 Å, where O had 2 Si at 1.65 Å, and lies 0.5 Å off the site. At a charge of +1, with two unpaired electrons and 80% of the atoms' spin on one N, it has 2 Si at 1.81 Å, where O had 2 Si at 1.65 Å.", "At a charge of +1, DD-RSH-CAM leaves a force of 1.6 eV/Å, net of any in the perfect cell, on an atom, so that state might gain up to some tenths of an eV by relaxing.", "The remaining notes are on the crystal's structure and ground state.", "The crystal lies 80 meV per atom above another structure of this formula, a measured one (COD 1000007) in space group C2/c too but with its atoms arranged differently."]}, "run_times": {"this_property": ["Our DFT code, r²SCAN DFPT permittivity and Born charges with their ground state (20 atoms, 36 k-points, further k-points of its own for the field's response): 23 s on 16 vCPUs (Intel Xeon).", "Our DFT code, RPA@r²SCAN dielectric matrix at one q-point with its ground state (20 atoms, 2 k-points, 1,042 empty bands, 150 eV screening cutoff): 13 s on 16 vCPUs (AMD EPYC).", "Our DFT code, DD-RSH-CAM single point (20 atoms, 24 k-points): 24 s on 16 vCPUs (AMD EPYC).", "Our DFT code, DD-RSH-CAM's screened stand-in single point with band energies (20 atoms, 24 k-points, bands at 1 k-point): 72 s on 16 vCPUs (Intel Xeon).", "Our DFT code, r²SCAN single point (20 atoms, 36 k-points): 12 s on 4 vCPUs (AMD EPYC).", "Our DFT code, HSE06 single point with band energies (20 atoms, 24 k-points, bands at 1 k-point): 49 s on 16 vCPUs (AMD EPYC).", "Our DFT code, r²SCAN single point with band energies (20 atoms, 75 k-points, bands at 4 k-points): 17 s on 4 vCPUs (AMD EPYC).", "Our DFT code, r²SCAN DFPT Γ-point phonons, permittivity and Born charges with their ground state (20 atoms, 36 k-points, further k-points of its own for the field's response): 26 s on 16 vCPUs (AMD EPYC).", "pydefect, finite-size charge corrections, 14 runs: 2 to 3 s each on 4 vCPUs (AMD EPYC), summing to 34 s.", "Its runs, timed or not, include those on the perfect crystal, and the semilocal search for the defect's structures."]}}